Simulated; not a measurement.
{"formula": "FeInO", "space_group": "P4/mmm", "property": "relaxed structure and formation energy", "method": {"name": "r²SCAN+rVV10", "program": "dft", "known_error": "On layered crystals in our tests, it missed measured formation enthalpies by 0.08 eV per atom and volumes by 1.9% on average. Its competing phases and elements may have used any of our builds. Put on one zero, their energies agreed within 0.13 meV per atom in nine of ten, but about one magnetic run in fifty ended in another state."}, "notes": ["The hull is built from a list of measured and predicted phases of these elements, in the same method. Most of those were relaxed by a learned potential and then loosely by DFT, which in a few left the potential's cell as it was.", "In our tests the cohesive energies of 22 transition metals missed by 0.4 eV per atom on average, and a compound carries its elements' errors in proportion.", "The states at the Fermi level are averaged over about 0.1 eV.", "The formation energy is relative to ferromagnetic bcc Fe, fcc In and O₂ molecules.", "Our list of phases has no other structure of this formula, so none was compared.", "Without a U, r²SCAN+rVV10 can turn an insulating oxide or halide with moments into a metal.", "r²SCAN+rVV10 can give a metal moments that are too large, or that the real one lacks, and can choose the wrong order."], "caution": "Some of these results are doubtful; see the notes after them.", "values": {"formation_energy_eV_per_atom": -0.665, "energy_above_hull_meV_per_atom": 396, "cohesive_energy_eV_per_atom": 4.14, "band_gap_eV": 0.0, "states_at_fermi_level_per_eV_per_atom": 0.38, "unenhanced_sommerfeld_coefficient_mJ_per_K2_per_mol_of_atoms": 0.91, "density_g_per_cm3": 6.2, "volume_Å3_per_atom": 16.67, "magnetic_order": "antiferromagnetic", "kind_of_order_is_decided_in_this_method": true, "net_moment_μB_per_formula_unit": 0.0, "dimensions_of_bonding": 3, "is_polar": false, "nearest_neighbours_Å": {"Fe–O": 2.02, "In–In": 2.86}, "neighbours": {"Fe": "4 O at 2.02 Å, 4 Fe at 2.86 Å and 2 In at 3.06 Å [FeO₄ square]", "In": "4 In at 2.86 Å and 2 Fe at 3.06 Å", "O": "4 Fe at 2.02 Å [OFe₄ square]"}, "lowest_mixture_of_other_formulas": [{"formula": "In2O3", "space_group": "Ia-3", "share_of_atoms": 0.556, "formation_energy_eV_per_atom": -1.909, "structure_is_from": "the Materials Project"}, {"formula": "Fe", "share_of_atoms": 0.333}, {"formula": "In", "share_of_atoms": 0.111}], "energy_above_that_mixture_meV_per_atom": 396}, "structure": {"cell": {"a": 2.86, "c": 6.112}, "sites": [["Fe", "1a", 0, 0, 0], ["In", "1b", 0, 0, 0.5], ["O", "1c", 0.5, 0.5, 0]], "relaxed_in": "r²SCAN+rVV10", "before_relaxation": {"source": "a calculated one from the Alexandria database", "space_group": "P4/mmm", "cell": {"a": 2.924, "c": 7.064}, "sites": [["Fe", "1a", 0, 0, 0], ["In", "1b", 0, 0, 0.5], ["O", "1c", 0.5, 0.5, 0]]}}, "notes_on_the_results": {"notes": ["DFT reaches this structure both by itself and after a learned potential has taken the relaxation's first steps. No distortion of lower symmetry was looked for, except any that an order of spins or orbitals brings, so the crystal may be unstable against one.", "Through its 4 O, Fe shares edges with 4 Fe, and corners with 4 Fe (Fe–O–Fe 180°). That count leaves out In.", "The crystal's strongest bonds, judged by their lengths, formed layers before its relaxation, and now form a three-dimensional network. A bond that joins them, Fe–In, has shortened from 3.53 to 3.06 Å.", "In its magnetic order, a distortion shifts atoms by up to 0.02 Å, which is averaged out in the structure that is given."]}, "run_times": {"relaxation_and_ground_state": ["The learned potential PET-OMat, first guess at the structure, which DFT may not use (3 atoms): 7 s on 4 vCPUs (Intel Xeon).", "r²SCAN+rVV10 single point, 20 runs: from 5 s (3 atoms, 1,024 k-points, spin-polarised, light settings) to 19 s (6 atoms, 864 k-points, spin-polarised) on 4 vCPUs (Intel Xeon), summing to 3.6 min.", "r²SCAN+rVV10 single point, 8 runs (spin-polarised): from 4 s (12 atoms, 242 k-points, light settings) to 15 s (12 atoms, 256 k-points, light settings) on 16 vCPUs, summing to 63 s.", "r²SCAN+rVV10 relaxation, 4 runs (3 atoms, spin-polarised): from 11 s (294 k-points, 3 steps) to 20 s (810 k-points, 5 steps) on 4 vCPUs (Intel Xeon), summing to 64 s.", "r²SCAN+rVV10 relaxation, 6 runs (spin-polarised): from 9 s (3 atoms, 4,332 k-points, 5 steps) to 33 s (12 atoms, 432 k-points, 6 steps) on 16 vCPUs, summing to 1.7 min.", "r²SCAN+rVV10 single point (6 atoms, 490 k-points, spin-polarised, light settings): 13 s on 4 vCPUs (Intel Xeon).", "r²SCAN+rVV10 single point with band energies (12 atoms, 432 k-points, bands at 181 k-points, spin-polarised): 34 s on 16 vCPUs (Intel Xeon).", "Together these used 74 vCPU-minutes."]}}